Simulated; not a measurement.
{"series": "Loss of H from MH2I2 as a radical, in the gas", "what_changes": "the central atom, M", "about": "These values are gathered from the members' own records, and the series may have further members that aren't given here. A pair of members is compared in the methods that have both. The methods disagree on it if two put it in opposite orders, each by more than any stated margin, and it's otherwise too close to tell if one is within that margin. Signs are counted likewise. A percentage is null where the mean size is within the margin. Agreement between methods doesn't show that they're right.", "quantities": [{"quantity": "the reaction's enthalpy at 298 K, in kJ/mol", "methods_and_checks": ["Single points, in Gaussian bases, on PBE0-D3(BJ) structures, with shared vibrational and spin–orbit terms. CCSD(T) is in a triple-zeta basis, with MP2's correction to quadruple zeta. A member may never have been made. The check that follows covers only the members that are marked as within it. On 36 measured main-group bond enthalpies (nearly all to H, halogens or alkyls, and none of them to Ga or In), ωB97M-V is off by a mean of 10 kJ/mol (3.1%), and passes the marks that were set beforehand."], "members": [{"member": "CH2I2", "note": "It's within the check.", "ωB97M-V": 404.6, "PBE0-D3(BJ)": 387.3, "r²SCAN-D4": 380.6, "ωB97M(2)": 405.0, "CCSD(T)": 403.8}, {"member": "SiH2I2", "note": "It's within the check.", "ωB97M-V": 365.2, "PBE0-D3(BJ)": 342.2, "r²SCAN-D4": 341.9, "ωB97M(2)": 365.7, "CCSD(T)": 364.1}, {"member": "GeH2I2", "note": "It's within the check.", "ωB97M-V": 316.5, "PBE0-D3(BJ)": 303.5, "r²SCAN-D4": 302.2, "ωB97M(2)": 323.7, "CCSD(T)": 324.5}, {"member": "SnH2I2", "note": "It's within the check.", "ωB97M-V": 288.0, "PBE0-D3(BJ)": 272.9, "r²SCAN-D4": 270.7, "ωB97M(2)": 291.7, "CCSD(T)": 290.5}], "agreement": {"margin": 4.0, "all methods": {"on_each_member's_sign": {"agree": 4, "disagree": 0}, "on_each_pair's_order": {"agree": 6, "disagree": 0}}, "PBE0-D3(BJ) against ωB97M-V": {"on_each_member's_sign": {"agree": 4, "disagree": 0}, "on_each_pair's_order": {"agree": 6, "disagree": 0}, "mean_difference": -17.1, "mean_absolute_difference_as_percent_of_the_mean_size": 5.0, "mean_absolute_difference_in_changes_between_members_as_percent_of_their_mean_size": 8.1}, "r²SCAN-D4 against ωB97M-V": {"on_each_member's_sign": {"agree": 4, "disagree": 0}, "on_each_pair's_order": {"agree": 6, "disagree": 0}, "mean_difference": -19.7, "mean_absolute_difference_as_percent_of_the_mean_size": 5.7, "mean_absolute_difference_in_changes_between_members_as_percent_of_their_mean_size": 8.8}, "ωB97M(2) against ωB97M-V": {"on_each_member's_sign": {"agree": 4, "disagree": 0}, "on_each_pair's_order": {"agree": 6, "disagree": 0}, "mean_difference": 2.95, "mean_absolute_difference_as_percent_of_the_mean_size": 0.9, "mean_absolute_difference_in_changes_between_members_as_percent_of_their_mean_size": 5.9}, "CCSD(T) against ωB97M-V": {"on_each_member's_sign": {"agree": 4, "disagree": 0}, "on_each_pair's_order": {"agree": 6, "disagree": 0}, "mean_difference": 2.15, "mean_absolute_difference_as_percent_of_the_mean_size": 0.9, "mean_absolute_difference_in_changes_between_members_as_percent_of_their_mean_size": 7.7}}}, {"quantity": "the length of the bond that breaks, in Å", "methods_and_checks": ["Relaxed in PBE0-D3(BJ), in the DFT code. On 33 measured gas-phase bond lengths, PBE0-D3(BJ) is off by a mean of 0.009 Å (0.5%), and passes the marks that were set beforehand."], "members": [{"member": "CH2I2", "PBE0-D3(BJ)": 1.083}, {"member": "SiH2I2", "PBE0-D3(BJ)": 1.477}, {"member": "GeH2I2", "PBE0-D3(BJ)": 1.522}, {"member": "SnH2I2", "PBE0-D3(BJ)": 1.702}]}]}